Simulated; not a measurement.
{"formula": "Ag2ZnAl", "space_group": "P2/m", "property": "optical response and colour of a metal", "method": {"name": "r²SCAN", "program": "dft", "known_error": "In our tests on 21 metals, its reflectance near 633 nm missed the measured one by 4 percentage points in the median, but by 19 to 28 in copper, TiN and AuAl₂, and in an earlier test by 38 in VN."}, "notes": ["The spectrum is that of independent particles, without local fields or spin–orbit coupling. The free electrons' damping isn't calculated, but taken as 0.1 eV. The transitions between bands are smeared by 0.1 eV, and their lifetimes, which would smooth peaks and dips, are left out.", "A reflectance is a flat surface's at normal incidence, and the colour is that of its mirror reflection in daylight. They and ε are means over polarisations. The film is free-standing and has that mean ε, and the sunlight is AM1.5G. The sphere is far smaller than the wavelength, and a value for a range is a mean over photon energy.", "r²SCAN puts the filled d bands of Ag too high, so any transitions from them begin too low, in a true metal by some tenths of an eV.", "The lowest plasmon is taken as the first energy at which ε₁ rises through zero with an ε₂ under 2, or under 5 if that zero is sharp. The strongest peak of energy loss can lie far higher. Over 8 eV ε₁ often grazes zero, so the plasmon can be many eV wide, and another zero could have counted. Its energy hasn't been tested against measurement."], "structure": {"cell": {"a": 4.77, "b": 2.886, "c": 4.944, "beta": 110.01}, "sites": [["Ag", "1a", 0, 0, 0], ["Ag", "1f", 0, 0.5, 0.5], ["Zn", "1e", 0.5, 0.5, 0], ["Al", "1g", 0.5, 0, 0.5]], "relaxed_in": "r²SCAN", "starting_structure": "a calculated one from the Alexandria database"}, "values": {"unscreened_plasma_energy_of_free_electrons_eV": 7.96, "least_unscreened_plasma_energy_over_polarisations_eV": 7.85, "polarisation_of_plasmon_and_onset": "none, as they are those of the mean ε", "lowest_plasmon_eV": 9.94, "interband_onset_eV": null, "reflectance_percent": {"450 nm": 72, "550 nm": 74, "633 nm": 73, "650 nm": 72}, "permittivity_at_633_nm": {"ε1": -18, "ε2": 21}, "interband_ε2": {"0.5 eV": 40, "0.75 eV": 35, "1 eV": 32, "1.25 eV": 29, "1.5 eV": 26, "2 eV": 20, "3 eV": 10, "5 eV": 3.5}, "plasmonic_quality_−ε1/ε2_at_633_nm": 0.86, "colour_CIELAB": {"L*": 89, "a*": -1, "b*": 1, "C*": 1}, "sunlight_absorbed_by_an_opaque_piece_percent": 22, "daylight_through_a_10_nm_film_percent": 20, "width_of_hyperbolic_range_eV": 0.0, "absorption_of_a_small_sphere_in_water_um2_per_um3": {"400 to 700 nm": 11, "700 to 1350 nm": 3.2}, "mean_interband_ε2_from_800_to_2500_nm": 32}, "ground_state": {"method": "r²SCAN", "program": "dft", "energy_above_hull_meV_per_atom": 37, "magnetic_order": "none"}, "notes_on_the_results": {"notes": ["The free electrons' plasma energy is 7.96 eV (8.1 at 6° from c, 7.9 along b and 7.9 nearly perpendicular to the bc plane). With the transitions between bands, the lowest plasmon lies at 9.94 eV, where the mean ε₁ rises through zero and ε₂, with the free electrons' part, is 1.5.", "The mean ε₂ of the transitions between bands is already over 1 at 0.3 eV, the lowest energy that is looked at, so no onset is given. A clear window, in which it stays under 1 just above the plasmon, is looked for only where the plasmon lies under 5 eV.", "At 633 nm, by axis, ε is −26 + 20i along b, −25 + 22i along c and −4.2 + 22i perpendicular to the bc plane. Depending on the polarisation, the reflectance runs from 59 to 80%, a contrast of 21 points.", "The absorption of a small sphere of it in water has no strong, clear peak between 0.5 and 5 eV, but rises to 143 μm² per μm³ by 5 eV. The sphere's plasmon needs ε₁ near −3.5 and a small ε₂.", "The remaining notes are on the crystal's structure and ground state.", "Another structure of this formula, one from Alexandria in space group Pmm2, lies 11 meV per atom below the crystal."]}, "run_times": {"this_property": ["r²SCAN single point with independent-particle optics (4 atoms, 960 k-points, 480-point k-mesh for the optics, 48 bands, k·p interpolation between the k-points): 44 s on 4 vCPUs (Intel Xeon)."]}}